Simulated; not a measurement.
{"formula": "TiVN2", "space_group": "P4/mmm", "property": "altermagnetism and spin splitting", "method": {"name": "r²SCAN", "program": "dft", "known_error": "Its classing of a given order agreed with a second analysis for all 137 antiferromagnets in our tests, so it is as sure as the calculated order and structure."}, "notes": ["In the calculated order, spins are opposed in half of the V–V pairs at 2.97 Å and in all at 4.20 Å. The real crystal's pattern can be another.", "The remaining notes are on the crystal's structure and ground state.", "r²SCAN can give a metal moments that are too large, or that the real one lacks, and can choose the wrong order."], "caution": "The crystal's structure or ground state is in some doubt; see the notes after the results.", "values": {"is_altermagnet": false, "largest_spin_moment_within_a_sphere_μB": 1.44}, "structure": {"cell": {"a": 2.975, "c": 4.195}, "sites": [["Ti", "1a", 0, 0, 0], ["V", "1d", 0.5, 0.5, 0.5], ["N", "1b", 0, 0, 0.5], ["N", "1c", 0.5, 0.5, 0]], "relaxed_in": "r²SCAN", "starting_structure": "an ordered model of a disordered alloy, made by putting other elements into a structure from the Materials Project or the Crystallography Open Database and relaxing it with the learned potential PET-OMat"}, "ground_state": {"method": "r²SCAN", "program": "dft", "energy_above_hull_meV_per_atom": 25, "magnetic_order": "antiferromagnetic"}, "notes_on_the_results": {"notes": ["It isn't an altermagnet, since a translation takes one spin's atoms to the other's, which makes the two spins' bands the same at every k-point. None of the orders that were searched is one.", "The remaining notes are on the crystal's structure and ground state.", "In its magnetic order, a distortion strains the crystal by up to 0.3%, which is averaged out in the structure that is given."]}}